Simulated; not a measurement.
{"formula": "YSc2Ga9", "space_group": "P4/mmm", "property": "relaxed structure and formation energy", "method": {"name": "r²SCAN", "program": "dft", "known_error": "On alloys and other crystals with few anions or none in our tests, it missed measured formation enthalpies by 0.05 eV per atom and volumes by 1.5% on average. Its competing phases and elements may have used any of our builds. Put on one zero, their energies agreed within 0.13 meV per atom in nine of ten, but about one magnetic run in fifty ended in another state."}, "notes": ["A learned potential took the relaxation's first steps, and DFT finished it. No distortion of lower symmetry was looked for, except any that an order of spins or orbitals brings, so the crystal may be unstable against one.", "The hull is built from a list of measured and predicted phases of these elements, in the same method. Most of those were relaxed by a learned potential and then loosely by DFT, which in a few left the potential's cell as it was.", "In our tests the cohesive energies of 22 transition metals missed by 0.4 eV per atom on average, and a compound carries its elements' errors in proportion.", "The states at the Fermi level are averaged over about 0.1 eV.", "A label such as Ga1 counts that element's sites, in the structure's order.", "The formation energy is relative to hcp Y (ferromagnetic in r²SCAN, unlike the real metal; the moments lower that metal by about 40 meV per Y atom), hcp Sc (ferromagnetic in r²SCAN, unlike the real metal; the moments lower that metal by about 40 meV per Sc atom) and α-Ga.", "Our list of phases has no other structure of this formula, so none was compared."], "structure": {"cell": {"a": 4.135, "c": 12.381}, "sites": [["Y", "1a", 0, 0, 0], ["Sc", "2g", 0, 0, 0.3383], ["Ga", "1c", 0.5, 0.5, 0], ["Ga", "2e", 0, 0.5, 0.5], ["Ga", "2h", 0.5, 0.5, 0.3356], ["Ga", "4i", 0, 0.5, 0.1753]], "relaxed_in": "r²SCAN", "before_relaxation": {"source": "a calculated one from the Alexandria database", "space_group": "P4/mmm", "cell": {"a": 4.174, "c": 12.506}, "sites": [["Y", "1a", 0, 0, 0], ["Sc", "2g", 0, 0, 0.3375], ["Ga", "1c", 0.5, 0.5, 0], ["Ga", "2e", 0, 0.5, 0.5], ["Ga", "2h", 0.5, 0.5, 0.3354], ["Ga", "4i", 0, 0.5, 0.1746]]}}, "values": {"formation_energy_eV_per_atom": -0.517, "energy_above_hull_meV_per_atom": 21, "cohesive_energy_eV_per_atom": 3.66, "band_gap_eV": 0.0, "states_at_fermi_level_per_eV_per_atom": 0.41, "unenhanced_sommerfeld_coefficient_mJ_per_K2_per_mol_of_atoms": 0.97, "density_g_per_cm3": 6.32, "volume_Å3_per_atom": 17.64, "magnetic_order": "none", "dimensions_of_bonding": 3, "is_polar": false, "nearest_neighbours_Å": {"Ga–Ga": 2.87, "Sc–Ga": 2.88, "Y–Ga": 2.92}, "neighbours": {"Y": "12 Ga (4 at 2.92 and 8 at 3.00 Å) [cuboctahedron]", "Sc": "12 Ga (4 at 2.88, 4 at 2.89 and 4 at 2.92 Å) [cuboctahedron]", "Ga1": "4 Y at 2.92 Å and 8 Ga at 3.00 Å [cuboctahedron]", "Ga2": "4 Sc at 2.88 Å and 8 Ga (4 at 2.90 and 4 at 2.92 Å) [cuboctahedron]", "Ga3": "8 Ga (4 at 2.87 and 4 at 2.90 Å) and 4 Sc at 2.92 Å [cuboctahedron]", "Ga4": "8 Ga (2 at 2.87, 4 at 2.92 and 2 at 3.00 Å), 2 Sc at 2.89 Å and 2 Y at 3.00 Å [cuboctahedron]"}, "lowest_mixture_of_other_formulas": [{"formula": "ScGa3", "space_group": "Pm-3m", "share_of_atoms": 0.667, "formation_energy_eV_per_atom": -0.513, "structure_is_from": "the Materials Project"}, {"formula": "Y3Ga8", "space_group": "C2/m", "share_of_atoms": 0.275, "formation_energy_eV_per_atom": -0.64, "structure_is_by_analogy": true}, {"formula": "YGa6", "space_group": "P4/nbm", "share_of_atoms": 0.058, "formation_energy_eV_per_atom": -0.345, "structure_is_from": "the Materials Project"}], "energy_above_that_mixture_meV_per_atom": 21}, "notes_on_the_results": {"notes": ["The relaxed crystal is itself among the listed phases, one from Alexandria.", "No lower state came from starting with parallel or opposed spins."]}, "run_times": {"relaxation_and_ground_state": ["The learned potential PET-MAD, first guess at the structure, which DFT may not use (12 atoms): 14 s on 4 vCPUs (Intel Xeon).", "r²SCAN single point, 6 runs (12 atoms): from 10 s (144 k-points, light settings) to 24 s (432 k-points) on 4 vCPUs (AMD EPYC), summing to 1.7 min.", "r²SCAN single point, 4 runs (24 atoms, 72 k-points, spin-polarised, light settings): 11 to 17 s each on 16 vCPUs (AMD EPYC), summing to 53 s.", "r²SCAN relaxation, 2 runs (12 atoms): 10 s (243 k-points, 5 steps) and 11 s (432 k-points, 4 steps) on 16 vCPUs (AMD EPYC).", "r²SCAN single point with band energies (12 atoms, 196 k-points, bands at 121 k-points): 11 s on 16 vCPUs (AMD EPYC).", "Together these used 30 vCPU-minutes."]}}